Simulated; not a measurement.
{"formula": "Pt", "space_group": "Fm-3m", "property": "relaxed structure and ground state", "method": {"name": "revPBE+D3", "program": "dft", "in_general": "The crystal is relaxed with density functional theory in a plane-wave PAW code, using revPBE+D3, with spin. That is revPBE, a GGA functional, with the D3(BJ) correction for dispersion forces. DFT starts from a learned potential's guess (PET-MAD or PET-OMat) where that lies near the starting structure, and from the starting structure too where the guess goes far. A few collinear magnetic orders are tried wherever a moment survives, and the relaxation keeps the starting symmetry unless such an order lowers it. All this is at 0 K, for perfectly ordered crystals, without zero-point energy, spin–orbit coupling or a Hubbard U."}, "structure": {"cell": {"a": 3.906}, "sites": [["Pt", "4a", 0, 0, 0]], "relaxed_in": "revPBE+D3", "starting_structure": "a measured one from the Crystallography Open Database", "before_relaxation": {"space_group": "Fm-3m", "cell": {"a": 3.922}, "sites": [["Pt", "4a", 0, 0, 0]]}}, "values": {"volume_Å3_per_atom": 14.9, "density_g_per_cm3": 21.74, "formation_energy_eV_per_atom": 0.0, "band_gap_eV": 0.0, "magnetic_order": "none"}, "measured": ["Measured at an unlisted temperature: a = 3.922 Å (Ochi et al., Inorganic Chemistry, 2013; COD 4334349). The relaxed volume is 1.2% smaller."], "notes_on_the_results": {"notes": ["Relaxed Pt: space group Fm-3m, 1 atom in the primitive cell, 14.90 Å³ per atom, 21.74 g/cm³", "Neighbours: Pt has 12 Pt at 2.76 Å [cuboctahedron].", "Formation energy: 0.000 eV per atom, from fcc Pt (space group Fm-3m).", "Magnetism: no moments. No lower state came from starting with parallel or opposed spins.", "Band gap (revPBE+D3): none, so it is a metal. The density of states at the Fermi level, averaged over about 0.1 eV, is 1.91 per eV per atom."]}, "run_times": {"this_calculation": ["revPBE+D3 single point, 6 runs: from 1 s (1 atom, 8×8×8 k-mesh, spin-polarised) to 4 s (2 atoms, 2,048 k-points, spin-polarised, light settings) on 4 vCPUs, summing to 11 s.", "revPBE+D3 relaxation, 2 runs (1 atom): 3 s (18×18×18 k-mesh, 6 steps) and 4 s (24×24×24 k-mesh, 4 steps) on 4 vCPUs (AMD EPYC).", "revPBE+D3 single point with band energies (1 atom, 14×14×14 k-mesh, bands at 413 k-points): 1 s on 4 vCPUs (AMD EPYC).", "s-dftd3, D3 dispersion energies at several volumes (1 atom): 1 s on 4 vCPUs (AMD EPYC).", "Together these used 80 vCPU-seconds."]}}